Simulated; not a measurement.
{"formula": "AgMnF4", "space_group": "I4_1md", "property": "relaxed structure and formation energy", "method": {"name": "r²SCAN+U (U = 1.7 eV on Mn)", "program": "dft", "known_error": "On oxides and halides with a U in our tests, it missed measured formation enthalpies by 0.03 eV per atom and volumes by 1% on average. Its competing phases and elements may have used any of our builds. Put on one zero, their energies agreed within 0.13 meV per atom in nine of ten, but about one magnetic run in fifty ended in another state."}, "notes": ["A learned potential took the relaxation's first steps, and DFT finished it. No distortion of lower symmetry was looked for, except any that an order of spins or orbitals brings, so the crystal may be unstable against one.", "The hull is built from a list of measured and predicted phases of these elements, in the same method. Most of those were relaxed by a learned potential and then loosely by DFT, which in a few left the potential's cell as it was.", "The energies of the metals with a U, and of O₂, F₂ and Cl₂, each have a shift that is fitted to measured formation enthalpies.", "In our tests on fluorides of Cr and Co, the method favoured the metal's higher valence by about 0.2 eV per metal atom, which bears on the energy above the hull.", "A label such as F1 counts that element's sites, in the structure's order.", "The formation energy is relative to fcc Ag, Mn's fitted energy and F₂'s fitted energy.", "In our tests on five chlorides and bromides, the gap in r²SCAN with a U was up to 1.5 eV too narrow. We have tested no fluoride, whose gap may be several eV too narrow.", "r²SCAN+U can choose the wrong magnetic order, or give one to a crystal that really has none."], "caution": "Some of these results are doubtful; see the notes after them.", "values": {"formation_energy_eV_per_atom": -2.244, "energy_above_hull_meV_per_atom": 40, "band_gap_eV": 1.08, "gap_is_direct": false, "least_direct_gap_eV": 1.17, "density_g_per_cm3": 4.63, "volume_Å3_per_atom": 14.28, "magnetic_order": "ferromagnetic", "kind_of_order_is_decided_in_this_method": true, "net_moment_μB_per_formula_unit": 4.0, "dimensions_of_bonding": 3, "is_polar": true, "nearest_neighbours_Å": {"Mn–F": 1.84, "Ag–F": 2.27}, "neighbours": {"Ag": "6 F (2 at 2.27, 2 at 2.46 and 2 at 2.49 Å)", "Mn": "6 F (2 at 1.84, 2 at 1.89 and 2 at 2.26 Å) [MnF₆ octahedron, uneven bonds, angles 84 to 97°]", "F1": "2 Mn at 1.89 and 2.26 Å and 1 Ag at 2.46 Å", "F2": "1 Mn at 1.84 Å and 2 Ag at 2.27 and 2.49 Å"}, "shortest_distances_of_other_pairs_Å": {"Ag–Mn": 3.45, "Ag–Ag": 3.92, "Mn–Mn": 3.92}, "lowest_mixture_of_other_formulas": [{"formula": "Ag2MnF5", "space_group": "C2/c", "share_of_atoms": 0.533, "formation_energy_eV_per_atom": -2.017, "structure_is_from": "OQMD"}, {"formula": "AgMn3F10", "space_group": "Fddd", "share_of_atoms": 0.467, "formation_energy_eV_per_atom": -2.559, "structure_is_by_analogy": true}], "energy_above_that_mixture_meV_per_atom": 26}, "structure": {"cell": {"a": 7.031, "c": 6.934}, "sites": [["Ag", "4a", 0, 0, 0], ["Mn", "4a", 0, 0, 0.5019], ["F", "8b", 0, 0.317, 0.5524], ["F", "8b", 0, 0.3175, 0.9414]], "relaxed_in": "r²SCAN+U (U = 1.7 eV on Mn)", "before_relaxation": {"source": "a calculated one from the Open Quantum Materials Database", "space_group": "I4_1md", "cell": {"a": 6.857, "c": 6.88}, "sites": [["Ag", "4a", 0, 0, 0], ["Mn", "4a", 0, 0, 0.4987], ["F", "8b", 0, 0.3125, 0.5462], ["F", "8b", 0, 0.3152, 0.9426]]}}, "notes_on_the_results": {"notes": ["Through its 6 F, Ag shares edges with 2 Mn, and corners with 4 Ag (Ag–F–Ag 111°) and 4 Mn. Through its 6 F, Mn shares edges with 2 Ag, and corners with 4 Ag and 4 Mn (Mn–F–Mn 142°).", "The crystal lies 40 meV per atom above another structure of this formula, one from our own calculations in space group P2_1/c. That structure has a formation energy of −2.283 eV per atom and 13.0 Å³ per atom, and is listed with 12 atoms in its primitive cell. On its own mesh of k-points, that structure's gap is 1.2 eV in r²SCAN+U (a full calculation may find another magnetic order, and a gap that differs by about 1 eV).", "The relaxed crystal is itself among the listed phases, one from OQMD.", "Occupations of the d shells' natural orbitals, out of 1 for each spin, with U = 1.7 eV on Mn: Mn, majority 1.00, 0.99 × 2, 0.98, 0.42 and minority 0.21, 0.09, 0.08, 0.06 × 2.", "The electrons with a U may settle in several states, and this is the lowest that a search found in this cell.", "The band gap is indirect, from Γ to the zone-boundary point k = (0.5, 0, 0.5). Both edges of the gap belong to the majority spin. The least direct gap within one spin lies at a point near k = (0, 0, 0.2). Here k is in the reciprocal axes of the conventional cell."]}, "run_times": {"relaxation_and_ground_state": ["The learned potential PET-OMat, first guess at the structure, which DFT may not use (12 atoms): 9 s on 4 vCPUs (AMD EPYC).", "r²SCAN+U single point, 13 runs (spin-polarised): from 8 s (12 atoms, 32 k-points, light settings) to 41 s (48 atoms, 8 k-points, light settings) on 4 vCPUs (AMD EPYC), summing to 4.2 min.", "r²SCAN+U single point, 2 runs (spin-polarised): 38 s (24 atoms, 128 k-points) and 72 s (48 atoms, 64 k-points) on 16 vCPUs (AMD EPYC).", "r²SCAN+U search for the lowest filling of the orbitals, 2 runs (12 atoms, 3×3×3 k-mesh, spin-polarised, light settings): 10 to 13 s each on 4 vCPUs (AMD EPYC).", "r²SCAN+U relaxation (12 atoms, 5×5×5 k-mesh, spin-polarised, 7 steps): 17 s on 16 vCPUs (AMD EPYC).", "r²SCAN+U single point with band energies (12 atoms, 256 k-points, bands at 61 k-points, spin-polarised): 16 s on 16 vCPUs (AMD EPYC).", "r²SCAN+U single point with band energies, 2 runs (12 atoms, 256 k-points, spin-polarised): 19 s (bands at 10 k-points) and 21 s (bands at 21 k-points) on 4 vCPUs (AMD EPYC).", "Together these used 60 vCPU-minutes."]}}